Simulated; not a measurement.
{"formula": "LaAgZnAs2", "space_group": "P3m1", "property": "Seebeck coefficient against doping and temperature", "of": {"carriers": "electrons"}, "method": {"name": "Boltzmann equation at a constant relaxation time, on HSE06's bands with spin–orbit coupling, as our own script fitted them to its levels and r²SCAN's", "program": "The DFT code and BoltzTraP2 26.3.1", "known_error": "In our tests on 16 doped crystals with gaps under 1 eV in r²SCAN, it missed 66 measured coefficients by 20 μV/K in the median, and nine in ten by under 70."}, "notes": ["BoltzTraP2 interpolated the bands from 470 k-points that symmetry leaves distinct, and misses further points near the edges by about 3 meV.", "Each mass is that of one parabolic band with as many electrons and the same conductivity or Seebeck coefficient. Those are of the electrons alone, and count the undoped crystal's own among them.", "The values without an axis are for grains of all orientations side by side.", "While one sign of carrier conducts, the coefficient depends on how the relaxation time changes with energy, and not on its length. The second set of values has scattering in proportion to the density of states, which in doped crystals missed measurements by more, nearly always falling short, and sometimes had the wrong sign.", "Doping only moves the Fermi level in the static crystal's bands, which is crude at 10²¹ per cm³. Phonon drag and polarons are left out, and whether the crystal can be so doped or so heated isn't calculated."], "caution": "Some of these results are doubtful; see the notes after them.", "structure": {"cell": {"a": 4.334, "c": 7.013}, "sites": [["La", "1a", 0, 0, 0], ["Ag", "1b", "1/3", "2/3", 0.3516], ["Zn", "1c", "2/3", "1/3", 0.6082], ["As", "1b", "1/3", "2/3", 0.7359], ["As", "1c", "2/3", "1/3", 0.2401]], "relaxed_in": "r²SCAN", "starting_structure": "a calculated one from the Materials Project"}, "values": {"net_doping_per_cm3": [1e+18, 1e+19, 1e+20, 1e+21], "seebeck_coefficient_microvolt_per_K": {"300 K": [-504, -308, -135, -61], "600 K": [-612, -418, -232, -109], "900 K": [-253, -482, -304, -148]}, "seebeck_coefficient_with_scattering_by_density_of_states_microvolt_per_K": {"300 K": [-443, -249, -84, 3], "600 K": [-514, -339, -152, -26], "900 K": [234, -331, -208, -61]}, "seebeck_coefficient_by_axis_microvolt_per_K": {"a": {"300 K": [-507, -311, -139, -75], "600 K": [-625, -432, -248, -127], "900 K": [-228, -500, -324, -165]}, "c": {"300 K": [-500, -304, -129, -25], "600 K": [-591, -395, -205, -60], "900 K": [-312, -443, -259, -94]}}, "conductivity_over_relaxation_time_1e18_per_ohm_m_s": {"300 K": [0.075, 0.75, 6.9, 48], "600 K": [0.063, 0.63, 6.0, 46], "900 K": [0.12, 0.54, 5.2, 43]}, "conductivity_over_relaxation_time_by_axis_1e18_per_ohm_m_s": {"a": {"300 K": [0.066, 0.66, 6.2, 52], "600 K": [0.059, 0.59, 5.7, 51], "900 K": [0.12, 0.55, 5.3, 50]}, "c": {"300 K": [0.094, 0.93, 8.4, 41], "600 K": [0.072, 0.71, 6.6, 36], "900 K": [0.1, 0.53, 4.9, 31]}}, "undoped_seebeck_coefficient_microvolt_per_K": {"600 K": 71, "900 K": 44}, "undoped_seebeck_coefficient_with_scattering_by_density_of_states_microvolt_per_K": {"600 K": 515, "900 K": 337}, "undoped_seebeck_coefficient_by_axis_microvolt_per_K": {"a": {"600 K": 169, "900 K": 74}, "c": {"600 K": -202, "900 K": -40}}, "undoped_conductivity_over_relaxation_time_1e18_per_ohm_m_s": {"600 K": 0.0055, "900 K": 0.11}, "undoped_conductivity_over_relaxation_time_by_axis_1e18_per_ohm_m_s": {"a": {"600 K": 0.0061, "900 K": 0.12}, "c": {"600 K": 0.0043, "900 K": 0.087}}, "undoped_carriers_of_each_sign_per_cm3": {"600 K": 3.5e+16, "900 K": 8.4e+17}, "fermi_level_above_the_conduction_band_bottom_eV": {"300 K": [-0.09, -0.02, 0.06, 0.24], "600 K": [-0.24, -0.12, 0.02, 0.21], "900 K": [-0.39, -0.24, -0.05, 0.18]}, "conductivity_mass_in_electron_masses": {"300 K": [0.37, 0.38, 0.41, 0.58], "600 K": [0.45, 0.45, 0.47, 0.61], "900 K": [0.53, 0.53, 0.54, 0.65]}, "seebeck_mass_in_electron_masses": {"300 K": [1.1, 1.1, 1.1, 2.1], "600 K": [1.3, 1.3, 1.4, 2.0], "900 K": [1.6, 1.6, 1.6, 2.0]}, "highest_power_factor_over_relaxation_time_1e10_W_per_m_K2_s": {"300 K": 18, "600 K": 55, "900 K": 95}, "doping_at_that_power_factor_per_cm3": {"300 K": 1e+21, "600 K": 1e+21, "900 K": 1e+21}, "seebeck_coefficient_at_that_power_factor_microvolt_per_K": {"300 K": -61, "600 K": -109, "900 K": -148}, "with_a_coefficient_of_at_least_100_microvolt_per_K": {"highest_power_factor_over_relaxation_time_1e10_W_per_m_K2_s": {"300 K": 13}, "doping_at_that_power_factor_per_cm3": {"300 K": 1e+20}, "seebeck_coefficient_at_that_power_factor_microvolt_per_K": {"300 K": -135}}, "gap_of_these_bands_eV": 0.71}, "ground_state": {"method": "r²SCAN", "program": "dft", "energy_above_hull_meV_per_atom": 23, "magnetic_order": "none"}, "notes_on_the_results": {"notes": ["The bands are r²SCAN's, corrected by a fit to HSE06's own levels at 42 k-points. Near the edges the fit misses a point that is left out of it by about 5 meV, on average.", "The bands have a gap of 0.71 eV, against a gap of 0.50 eV in r²SCAN with spin–orbit coupling. HSE06 places f bands only roughly, so these results would be unreliable if the narrow f bands of La lay near a band edge, which this calculation doesn't tell.", "Within 0.3 eV of their bottom, the conduction bands have minima at Γ (one valley), at L (3 valleys) and at A (one valley, 0.22 eV higher). Valleys with a barrier of under 15 meV between them count as one.", "The undoped crystal's own electrons and holes change the coefficient by 10 μV/K or more up to 10¹⁹ per cm³ at 900 K, and the second set's often at heavier doping and lower temperature too. Those values hang on the gap, and on giving electrons and holes the same relaxation time.", "The undoped values hang on the gap, and the coefficient above all on the assumption that electrons and holes have the same relaxation time. At 600 K they hold only for a perfect crystal, since a real one's defects can outnumber so few carriers. At 300 K the gap is too wide for the sums to give them.", "The highest power factor is sought among the dopings of 10¹⁷ to 10²¹ per cm³ that give the coefficient the carriers' own sign, and leave the Fermi level within 0.5 eV of the gap. At 300, 600 and 900 K it is still rising at one of those limits. At 300 K its coefficient is under 100 μV/K in size, so the carriers' own conduction of heat would leave a poor thermoelectric.", "The remaining notes are on the crystal's structure and ground state.", "At its size, the gap in r²SCAN is typically 20 to 40% too narrow, by our tests, and can be under half the real one."]}, "run_times": {"this_property": ["r²SCAN+SOC single point with band energies, 4 runs (5 atoms, 196 k-points): from 11 s (bands at 54 k-points) to 18 s (bands at 171 k-points) on 16 vCPUs (AMD EPYC), summing to 59 s.", "r²SCAN+SOC single point with band energies, 3 runs (5 atoms, 196 k-points): from 17 s (bands at 21 k-points) to 70 s (bands at 12 k-points) on 4 vCPUs (Intel Xeon), summing to 1.8 min.", "Gaussian-process model of a hybrid's correction to the bands, 3 runs: 1 to 2 s each on 4 vCPUs (Intel Xeon), summing to 5 s.", "HSE06+SOC single point with band energies, 2 runs (5 atoms, 75 k-points, light settings): 93 s (bands at 12 k-points) and 2.4 min (bands at 18 k-points) on 16 vCPUs (Intel Xeon).", "BoltzTraP2, band interpolation and Boltzmann transport (5 atoms, 10 bands, 470 irreducible k-points): 25 s on 4 vCPUs (Intel Xeon).", "BoltzTraP2, band interpolation and search for valleys (5 atoms, 10 bands, 470 irreducible k-points): 22 s on 4 vCPUs (Intel Xeon).", "Together these used 90 vCPU-minutes."]}}